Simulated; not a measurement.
{"material": "amorphous SiO₂/largely crystalline HfO₂ with an oxide layer of 75% V and 25% Ta", "family": "dipole layers between amorphous silica and largely crystalline hafnia", "design": {"dopant": "Ta", "codopant": "V", "share": 75}, "added_cations_1e14_per_cm2": {"Ta": 1.81, "V": 5.44}, "method": "Learned potentials made this structure. NEP89 quenched the two films, and PET-MAD relaxed them, and then, with every mass set to 25 u, melted the middle of the stack at 5000 K, held it at 3200 K for 4.5 ps, cooled it to 1400 K in 9 ps and then to 100 K, and relaxed it. r²SCAN at 500 eV (PAW, Γ point, dipole correction) then relaxed it for up to 12 steps, towards 0.12 eV/Å. Atoms tagged 0 stayed where the potentials put them, and those tagged 2 moved as one body. The undoped stacks' and crystalline oxides' values were calculated beforehand in the DFT code, with the same PAW files. A threshold shift is the vacuum step of a blank, which is the same stack with a layer of HfO₂, less this stack's.", "check_against_measurements": "This method missed its check: for six elements, differences between mean shifts were 0.32 V off, where 0.25 was allowed and predicting no change gives 0.44. That supports a large change's direction, and not its size. The other quantities are unchecked. No measured shift was compared for V.", "limits": "There is no silicon channel, gate metal or fixed charge, and the layer was put at the interface by hand. The potentials have no explicit long-range electrostatics. PET-MAD's energies favour large dipoles more than r²SCAN's do, so it probably exaggerates differences between layers. The slab's free faces can set its gap. The melt's height is fixed by an assumed volume for each oxide, which the added thickness mostly repeats.", "note": "This is one small glass. Its step scatters from glass to glass by 0.6 to 1.2 V, depending on the layer, so only the mean of many is a prediction. A state's shares are as the DFT code divides it among the atoms, and another division would give other shares.", "zero_of_the_shifts": "The blank only adds HfO₂ to HfO₂, which should shift nothing, yet its vacuum step lies 0.26 ± 0.05 V from that of the stack with no layer, for an unknown cause. So the zero of these shifts is unsure by about that much, and those from the blank were mostly more negative than the measured ones.", "threshold_shift_of_all_cells_V": {"mean": -0.383, "standard_error": 0.068, "cells": 124, "mean_from_the_stack_with_no_layer": -0.123}, "r2SCAN": {"vacuum_step_hafnia_less_silica_eV": -1.125, "slab_gap_eV": 2.225, "highest_filled_state_shares": {"Si": 0.0, "O": 0.96, "Hf": 0.03, "V": 0.01, "Ta": 0.01}, "lowest_empty_state_shares": {"Si": 0.0, "O": 0.28, "Hf": 0.03, "V": 0.68, "Ta": 0.0}, "threshold_shift_V": -0.787, "largest_force_left_eV_per_angstrom": 0.089, "dopants": {"Ta": {"effective_coordination_number": 5.66, "oxygen_bond_angstrom": 1.965, "share_of_its_oxygens_on_Si": 0.08, "share_of_its_oxygens_on_Hf": 0.92}, "V": {"effective_coordination_number": 3.81, "oxygen_bond_angstrom": 1.717, "share_of_its_oxygens_on_Si": 0.08, "share_of_its_oxygens_on_Hf": 0.88}}, "Si_O_Si_bridges": 46, "oxygens_on_one_Si": 4, "O_O_bonds": 0}, "structure_from_the_learned_potentials": {"cell_angstrom": [10.5, 10.5, 30.0], "elements": "Si Si O O O O Si Si O Si Si Si O O Si O O O O O Si Si Si O Si Si O O Si Si O Si O O O O O Si Si O O O O O O O O O O O Si O Si O O O Si O O O Si O O O O O O O O Si Si O O O O O O O O Hf Hf O Hf Hf O O Hf O O Hf Hf O O O Hf O O O O O O O Hf O O Hf Hf Hf Hf O O Hf Hf O O O Hf Hf O O O O O O Hf O O Hf Hf O O O O Hf O O Hf O O O Hf O Hf O O O O O O O O O O O O O V Ta O O V Ta O O O V O O V V V O", "tags": "0101000101110111110101010110000011101111000110111011010110100001100110101222221122222221122112121212111111122221122122211121221212122111112211111111111111111111111111111111", "positions_angstrom": [[0.085, 1.847, 6.294], [0.995, 8.037, 9.216], [5.733, 1.923, 8.956], [1.505, 2.384, 11.336], [9.48, 2.924, 5.662], [9.494, 8.159, 6.234], [8.336, 3.964, 6.289], [0.023, 8.395, 11.721], [6.788, 7.422, 6.004], [3.134, 2.465, 11.306], [6.904, 1.678, 10.046], [5.057, 0.129, 11.819], [6.843, 3.628, 5.715], [3.194, 6.847, 11.552], [4.608, 7.595, 11.27], [2.691, 5.582, 13.722], [5.802, 6.651, 11.822], [9.971, 9.298, 12.92], [8.656, 5.58, 6.185], [8.045, 7.365, 13.004], [0.212, 9.227, 6.585], [0.378, 3.573, 11.265], [4.4, 2.756, 8.561], [2.396, 3.306, 15.152], [8.275, 7.118, 6.666], [8.902, 7.073, 9.684], [1.17, 8.804, 10.649], [4.267, 8.167, 5.222], [3.259, 9.254, 5.973], [3.869, 7.798, 8.341], [1.657, 8.867, 5.861], [5.261, 3.991, 5.976], [7.7, 2.095, 13.392], [8.092, 6.029, 10.624], [0.715, 7.13, 12.524], [4.216, 2.88, 5.351], [4.682, 9.067, 11.939], [6.91, 0.798, 13.938], [7.35, 6.232, 12.085], [3.638, 3.206, 9.93], [1.594, 2.156, 5.745], [10.28, 0.24, 6.098], [2.362, 7.375, 8.769], [4.767, 7.854, 9.675], [7.715, 9.258, 17.421], [8.092, 7.309, 8.286], [8.377, 1.528, 9.36], [3.772, 0.976, 11.292], [7.136, 2.956, 11.028], [3.715, 9.208, 7.543], [7.99, 3.311, 12.377], [9.191, 8.293, 10.73], [5.203, 6.975, 5.901], [7.448, 4.782, 12.814], [8.313, 3.641, 7.87], [7.628, 9.873, 13.732], [8.689, 8.67, 13.749], [0.012, 2.103, 7.895], [10.453, 6.762, 9.248], [4.516, 6.73, 7.341], [3.172, 1.799, 6.022], [5.078, 5.465, 5.276], [3.427, 1.845, 7.633], [1.302, 4.881, 11.532], [10.122, 3.638, 9.836], [3.462, 0.288, 5.465], [4.916, 3.97, 7.588], [5.436, 0.716, 13.275], [6.381, 0.375, 10.875], [9.313, 2.744, 8.763], [1.975, 6.119, 12.335], [0.502, 9.185, 8.203], [9.005, 0.871, 17.784], [4.095, 4.341, 22.965], [1.619, 2.586, 24.723], [4.428, 6.091, 24.776], [9.678, 2.584, 24.777], [1.619, 6.088, 24.723], [0.342, 9.314, 20.292], [0.03, 7.126, 16.228], [2.985, 9.588, 23.25], [6.868, 9.589, 24.721], [5.573, 7.837, 24.351], [0.321, 4.333, 24.352], [4.095, 0.839, 22.966], [1.568, 7.838, 22.764], [0.32, 7.834, 24.351], [10.042, 1.15, 20.085], [0.343, 6.388, 20.151], [0.324, 0.834, 24.352], [8.236, 9.587, 23.249], [5.516, 6.17, 20.713], [4.41, 5.691, 17.35], [9.348, 0.835, 22.965], [1.317, 2.456, 16.74], [6.818, 7.834, 22.764], [1.804, 6.103, 17.033], [1.619, 9.586, 24.723], [2.794, 9.609, 21.01], [6.869, 6.089, 24.724], [2.65, 4.481, 19.029], [3.011, 7.608, 19.044], [6.327, 4.387, 20.703], [7.673, 4.536, 19.017], [5.187, 2.824, 21.246], [1.677, 7.852, 20.677], [1.411, 4.438, 20.689], [2.984, 6.09, 23.25], [5.57, 0.837, 24.352], [4.427, 9.587, 24.776], [6.866, 2.586, 24.721], [4.216, 9.503, 19.147], [9.065, 9.787, 19.355], [9.678, 6.085, 24.774], [1.568, 4.337, 22.766], [9.578, 6.16, 17.657], [8.234, 2.584, 23.251], [8.235, 6.085, 23.249], [4.425, 2.59, 24.778], [8.089, 9.459, 21.149], [2.298, 2.618, 21.089], [4.091, 1.148, 19.644], [9.345, 4.333, 22.966], [7.764, 2.637, 21.005], [2.985, 2.589, 23.249], [6.818, 0.836, 22.765], [6.94, 6.228, 17.004], [5.57, 4.338, 24.353], [8.764, 2.516, 19.147], [6.815, 4.338, 22.767], [8.33, 7.689, 19.365], [1.568, 0.839, 22.765], [9.346, 7.836, 22.962], [6.692, 7.814, 20.66], [10.026, 4.059, 20.013], [2.592, 6.042, 21.218], [6.049, 1.104, 20.91], [9.622, 3.379, 12.271], [4.096, 7.839, 22.963], [9.678, 9.584, 24.776], [1.495, 0.777, 20.369], [8.038, 5.996, 21.157], [6.202, 4.374, 16.978], [10.401, 8.883, 17.696], [2.293, 10.058, 18.419], [4.93, 4.186, 15.18], [1.665, 2.09, 18.736], [3.694, 3.251, 12.655], [3.546, 2.446, 17.237], [10.31, 2.785, 15.106], [10.268, 5.443, 15.183], [1.725, 8.474, 15.973], [1.058, 0.617, 16.184], [7.33, 0.72, 19.42], [5.646, 8.028, 18.754], [7.832, 4.048, 15.745], [1.286, 9.653, 17.058], [7.032, 0.652, 17.325], [5.581, 8.291, 15.996], [5.444, 9.572, 20.754], [3.524, 4.085, 14.219], [9.106, 5.873, 19.442], [5.113, 3.701, 18.846], [5.32, 10.486, 17.77], [6.749, 0.984, 15.514], [6.525, 7.907, 17.202], [10.137, 3.47, 17.467], [7.033, 2.561, 17.679], [9.528, 4.028, 15.858], [3.024, 6.029, 18.147], [3.652, 2.7, 18.86], [9.23, 8.177, 15.174]]}, "structure_after_r2SCAN": {"cell_angstrom": [10.5, 10.5, 30.0], "elements": "Si Si O O O O Si Si O Si Si Si O O Si O O O O O Si Si Si O Si Si O O Si Si O Si O O O O O Si Si O O O O O O O O O O O Si O Si O O O Si O O O Si O O O O O O O O Si Si O O O O O O O O Hf Hf O Hf Hf O O Hf O O Hf Hf O O O Hf O O O O O O O Hf O O Hf Hf Hf Hf O O Hf Hf O O O Hf Hf O O O O O O Hf O O Hf Hf O O O O Hf O O Hf O O O Hf O Hf O O O O O O O O O O O O O V Ta O O V Ta O O O V O O V V V O", "tags": "0101000101110111110101010110000011101111000110111011010110100001100110101222221122222221122112121212111111122221122122211121221212122111112211111111111111111111111111111111", "positions_angstrom": [[0.085, 1.847, 6.294], [0.998, 8.053, 9.231], [5.733, 1.923, 8.956], [1.425, 2.426, 11.272], [9.48, 2.924, 5.662], [9.494, 8.159, 6.234], [8.336, 3.964, 6.289], [-0.073, 8.493, 11.696], [6.788, 7.422, 6.004], [3.053, 2.502, 11.289], [6.887, 1.704, 10.067], [4.973, 0.179, 11.796], [6.843, 3.628, 5.715], [3.105, 6.897, 11.607], [4.529, 7.626, 11.296], [2.409, 5.64, 13.757], [5.722, 6.678, 11.837], [9.854, 9.4, 12.887], [8.656, 5.58, 6.185], [7.92, 7.515, 12.976], [0.212, 9.227, 6.585], [0.302, 3.614, 11.246], [4.4, 2.756, 8.561], [1.847, 3.334, 15.054], [8.275, 7.118, 6.666], [8.879, 7.124, 9.693], [1.123, 8.858, 10.653], [4.267, 8.167, 5.222], [3.259, 9.254, 5.973], [3.869, 7.798, 8.341], [1.657, 8.867, 5.861], [5.261, 3.991, 5.976], [7.536, 2.253, 13.478], [8.055, 6.113, 10.652], [0.565, 7.198, 12.485], [4.216, 2.88, 5.351], [4.613, 9.112, 11.937], [6.722, 0.948, 13.962], [7.284, 6.32, 12.092], [3.634, 3.231, 9.93], [1.594, 2.156, 5.745], [10.28, 0.24, 6.098], [2.362, 7.375, 8.769], [4.725, 7.859, 9.699], [6.995, 9.501, 17.519], [8.092, 7.309, 8.286], [8.371, 1.552, 9.4], [3.684, 1.007, 11.252], [7.08, 2.992, 11.048], [3.715, 9.208, 7.543], [7.921, 3.382, 12.394], [9.122, 8.401, 10.678], [5.203, 6.975, 5.901], [7.432, 4.875, 12.822], [8.313, 3.641, 7.87], [7.493, 10.066, 13.692], [8.532, 8.847, 13.702], [0.012, 2.103, 7.895], [10.439, 6.795, 9.307], [4.516, 6.73, 7.341], [3.172, 1.799, 6.022], [5.078, 5.465, 5.276], [3.427, 1.845, 7.633], [1.198, 4.94, 11.508], [10.072, 3.696, 9.812], [3.462, 0.288, 5.465], [4.916, 3.97, 7.588], [5.286, 0.829, 13.235], [6.329, 0.409, 10.892], [9.313, 2.744, 8.763], [1.827, 6.192, 12.318], [0.502, 9.185, 8.203], [8.286, 1.105, 17.922], [3.219, 4.632, 23.074], [0.742, 2.877, 24.832], [3.551, 6.382, 24.886], [8.801, 2.874, 24.886], [0.742, 6.379, 24.832], [-0.469, 9.591, 20.414], [-0.531, 7.326, 16.435], [2.108, 9.878, 23.359], [5.991, 9.88, 24.83], [4.696, 8.128, 24.46], [-0.555, 4.624, 24.461], [3.219, 1.13, 23.075], [0.691, 8.129, 22.873], [-0.556, 8.125, 24.46], [9.266, 1.447, 20.207], [-0.466, 6.671, 20.301], [-0.553, 1.125, 24.461], [7.359, 9.878, 23.358], [4.694, 6.438, 20.773], [3.778, 5.976, 17.535], [8.471, 1.126, 23.074], [0.649, 2.707, 16.749], [5.941, 8.125, 22.873], [1.17, 6.248, 17.149], [0.742, 9.877, 24.832], [1.977, 9.901, 21.134], [5.993, 6.38, 24.833], [1.98, 4.764, 19.208], [2.234, 7.884, 19.133], [5.51, 4.654, 20.797], [6.873, 4.821, 19.074], [4.376, 3.093, 21.347], [0.885, 8.15, 20.788], [0.616, 4.719, 20.795], [2.108, 6.381, 23.359], [4.694, 1.128, 24.461], [3.55, 9.878, 24.885], [5.989, 2.877, 24.83], [3.467, 9.799, 19.197], [8.275, 10.043, 19.475], [8.802, 6.376, 24.883], [0.691, 4.628, 22.876], [8.874, 6.414, 17.799], [7.358, 2.875, 23.36], [7.358, 6.376, 23.358], [3.548, 2.881, 24.887], [7.243, 9.754, 21.252], [1.481, 2.896, 21.212], [3.359, 1.42, 19.711], [8.469, 4.624, 23.075], [6.942, 2.919, 21.08], [2.108, 2.88, 23.358], [5.941, 1.127, 22.874], [6.262, 6.543, 17.05], [4.693, 4.629, 24.462], [8.0, 2.774, 19.246], [5.938, 4.629, 22.876], [7.53, 7.96, 19.486], [0.691, 1.13, 22.874], [8.469, 8.127, 23.071], [5.867, 8.084, 20.754], [9.229, 4.34, 20.1], [1.77, 6.334, 21.324], [5.262, 1.384, 20.988], [9.55, 3.384, 12.253], [3.22, 8.13, 23.072], [8.801, 9.875, 24.885], [0.7, 1.07, 20.482], [7.2, 6.262, 21.258], [5.566, 4.652, 17.127], [9.675, 9.112, 17.825], [1.503, 10.369, 18.607], [4.359, 4.274, 15.363], [0.947, 2.401, 18.82], [3.476, 3.286, 12.695], [2.794, 2.736, 17.303], [9.697, 3.076, 15.177], [9.642, 5.704, 15.325], [1.166, 8.714, 16.274], [0.348, 0.864, 16.299], [6.556, 0.986, 19.492], [4.874, 8.309, 18.827], [7.175, 4.341, 15.858], [0.552, 9.919, 17.222], [6.326, 0.893, 17.376], [4.852, 8.566, 16.048], [4.624, 9.85, 20.83], [3.089, 4.09, 14.251], [8.32, 6.154, 19.565], [4.39, 3.917, 18.928], [4.581, 10.766, 17.796], [6.4, 1.098, 15.523], [5.773, 8.184, 17.277], [9.458, 3.714, 17.537], [6.338, 2.802, 17.718], [8.868, 4.296, 15.956], [2.367, 6.278, 18.308], [2.898, 2.955, 18.932], [8.951, 8.439, 15.187]]}, "run_times": ["melt and quench of 2 cells with the learned potential PET-MAD, 64 runs (172 atoms): 4,335 to 5,712 s each on 4 vCPUs (AMD EPYC).", "r²SCAN relaxation, 128 runs (172 atoms): 114 to 1,247 s each on 16 vCPUs (AMD EPYC, Intel Xeon).", "HSE06 single point, 4 runs (172 atoms): 740 to 2,369 s each on 16 vCPUs (AMD EPYC, Intel Xeon)."]}